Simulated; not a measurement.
{"formula": "Y5PtS4", "space_group": "I4/mmm", "property": "Bader charges", "method": {"name": "r²SCAN, with Bader's analysis of the density", "program": "our DFT code", "known_error": "In our tests on over 100 crystals, our DFT code's and VASP's mean charges of an element differed by 0.01 e in the median, and by about 0.3 e at most, in perchlorates, where our DFT code's match a calculation with all the electrons."}, "notes": ["Sites are numbered by element in the order of the structure's list, and are given only where an element's atoms differ by 0.05 e or more.", "A Bader charge is not an oxidation state: in a salt it's usually smaller, and in an alloy it also counts how the atoms share the space.", "Our own script averages the atoms' charges, and gives any maximum of the density on a bond between two like atoms of a non-metal or metalloid to those atoms.", "Electrons between the atoms, as in an electride, count as an atom's unless the density has a maximum there.", "The values leave out spin–orbit coupling."], "values": {"mean_charges_e": {"Y": 1.77, "Pt": -2.18, "S": -1.67}, "charges_of_unlike_sites_e": {"Y1": 1.75, "Y2": 1.74, "Y3": 1.81, "S1": -1.62, "S2": -1.71}, "mean_basin_volumes_Å3": {"Y": 15.2, "Pt": 33.7, "S": 27.4}}, "structure": {"cell": {"a": 3.933, "c": 28.367}, "sites": [["Y", "2a", 0, 0, 0], ["Y", "4e", 0, 0, 0.2026], ["Y", "4e", 0, 0, 0.399], ["Pt", "2b", 0, 0, 0.5], ["S", "4e", 0, 0, 0.105], ["S", "4e", 0, 0, 0.3009]], "relaxed_in": "r²SCAN", "starting_structure": "a calculated one from the Alexandria database"}, "ground_state": {"method": "r²SCAN", "program": "our DFT code", "energy_above_hull_meV_per_atom": 38, "magnetic_order": "none"}, "run_times": {"this_property": ["Our DFT code, r²SCAN single point with Bader charges (10 atoms, 400 k-points): 19 s on 4 vCPUs (AMD EPYC)."]}}